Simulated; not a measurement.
{"material": "Sc₅Sn₃ on AlN(000-1)", "family": "contacts to nitride semiconductors", "design": {"semiconductor": "AlN", "face": "(000-1)", "contact": "Sc5Sn3"}, "name": "Sc₅Sn₃ on AlN(000-1)", "semiconductor": "AlN", "semiconductor_face": "(000-1)", "contact": "Sc5Sn3", "contact_structure": "relaxed from COD 8104090", "contact_space_group": "P6_3/mcm", "spin": "none, so any magnetic order is left out", "terminating_element": null, "segregated_element": null, "method": "Periodic cells of alternating semiconductor and contact, each with two interfaces and its own orientation of the contact, which takes the strain. The learned potential PET-MAD chose each cell's endings and arrangement. Our DFT code then relaxed all but the semiconductor's middle in r²SCAN (PAW, 480 eV). A barrier joins r²SCAN's Fermi level to the bulk's HSE06 band edges through the electrostatic potential in that middle, with spin–orbit coupling in the valence edge. It is the named face's, and the interface energy is the mean of that face's and the opposite one's. The interface energy is against the bulk semiconductor and the strained contact, whose strain energy is the learned potential's, at the chemical potentials given, which are in the middle of any range that is left free, and against the pure element for any added atoms. That with no reservoir has each cell at the potentials that favour it least, of those that the two crystals allow. A relaxation has settled once its forces are under 0.12 eV/Å and the next step promises under 0.03 eV, or once they are under 0.35 eV/Å and two steps have gained under 0.03 eV.", "check_against_measurements": {"summary": "This method failed its comparison with measurements on such contacts. Against published electron barriers of 13 contacts on GaN and AlN, it was 1.16 eV off (root mean square), though studies of n-type and p-type layers differ by more than that among themselves. Within one study, the difference between two contacts was 1.00 eV off, which is worse than the 0.42 eV of predicting none. AlGaN₂, BN, most compounds and interface energies are unchecked. That comparison came before the search was made to favour stoichiometric faces, and a rerun of most of its cases was still worse than predicting none. The calculated gaps of GaN and AlN are 3.15 and 5.61 eV, against a measured 3.43 (Liu et al., MRS Proceedings) and 6.02 (Physical Review B 82, 075208, 2010). So these values are this method's, and aren't known to be a real contact's.", "properties": {}}, "notes": ["with one cell, the barrier is that of the arrangement found, and another search could give a different one", "on this polar face the barrier is rough, as the potential's slope in the semiconductor's middle is followed in a straight line to the face", "every interface is clean and at 0 K; the search lets the outer 3 to 4 Å of each crystal mix, which for a reactive metal can take up most or all of the contact, as that may be only 11 Å thick", "the search is short and can miss the lowest arrangement, and the barriers have no image lowering or band bending", "the k-mesh is shifted to leave out the zone's centre, so states at a band's very edge aren't sampled; a negative barrier means that the Fermi level lies in the band, and its size is rough", "VASP supplied the band edges' small steps from the k-mesh to the true extrema, and the spin–orbit shift", "in choosing the cells, any more or less N than a stoichiometric face has was priced at whichever end of the semiconductor's range of chemical potentials favours it least", "the search could add or remove outer atoms, so the element that meets the contact needn't be the one that usually ends this face"], "electron_barrier_eV": 2.03, "hole_barrier_eV": 3.58, "hse06_band_gap_eV": 5.61, "interface_energy_J_per_m2": 1.63, "interface_energy_with_no_reservoir_J_per_m2": 1.63, "values_are": "means over the cells", "cells_without_a_result": 0, "barrier_standard_error_eV": 0.27, "barrier_standard_error_is": "from the 0.27 eV by which such a contact's cells usually scatter", "chemical_potentials_against_the_elements_eV": {"Al": -1.63, "N": -1.63, "Sc": -0.66, "Sn": -1.1}, "cells": [{"contact_face": "(0001)", "contact_strains_percent": [-2.4, -2.4], "area_angstrom2": 58.5, "formula": "Al63N63Sc30Sn18", "electron_barrier_eV": 2.03, "hole_barrier_eV": 3.58, "interface_energy_J_per_m2": 1.63, "rough_electron_barrier_at_the_opposite_face_eV": 1.75, "k_mesh": [4, 4, 1], "largest_force_eV_per_angstrom": 0.11, "relaxation_settled": true, "thickest_mixed_layer_angstrom": 0.0, "contact_atoms": 48, "contact_atoms_over_3.6_angstrom_from_the_semiconductors": 36, "structure_from_the_learned_potential": {"lattice_angstrom": [[6.212, 5.38, 0.0], [-7.765, 2.69, 0.0], [0.46, -1.798, 41.891]], "species": ["Sn", "Sn", "Sn", "Sc", "Sc", "Sc", "Sc", "Sc", "Sc", "Sc", "Sc", "Sn", "Sn", "Sn", "Al", "Al", "Al", "Al", "Al", "Al", "Al", "N", "N", "N", "N", "N", "N", "N", "Al", "Al", "Al", "Al", "Al", "Al", "Al", "N", "N", "N", "N", "N", "N", "N", "Al", "Al", "Al", "Al", "Al", "Al", "Al", "N", "N", "N", "N", "N", "N", "N", "Al", "Al", "Al", "Al", "Al", "Al", "Al", "N", "N", "N", "N", "N", "N", "N", "Al", "Al", "Al", "Al", "Al", "Al", "Al", "N", "N", "N", "N", "N", "N", "N", "Al", "Al", "Al", "Al", "Al", "Al", "Al", "N", "N", "N", "N", "N", "N", "N", "Al", "Al", "Al", "Al", "Al", "Al", "Al", "N", "N", "N", "N", "N", "N", "N", "Al", "Al", "Al", "Al", "Al", "Al", "Al", "N", "N", "N", "N", "N", "N", "N", "Al", "Al", "Al", "Al", "Al", "Al", "Al", "N", "N", "N", "N", "N", "N", "N", "Sc", "Sc", "Sc", "Sc", "Sn", "Sn", "Sn", "Sc", "Sc", "Sc", "Sc", "Sn", "Sn", "Sc", "Sn", "Sc", "Sc", "Sc", "Sn", "Sn", "Sn", "Sc", "Sc", "Sc", "Sc", "Sc", "Sc", "Sn", "Sn", "Sc", "Sn", "Sc", "Sc", "Sc"], "cartesian_positions_angstrom": [[-0.614, 4.997, -15.776], [3.747, 5.036, -15.774], [-4.682, 3.414, -15.779], [1.468, 3.068, -15.836], [-1.181, 7.957, -15.836], [-1.836, 2.424, -15.836], [-3.104, 5.378, -14.197], [1.554, 6.277, -14.153], [-5.997, 3.845, -12.936], [-0.33, 3.638, -12.931], [-1.435, 0.582, -12.932], [-0.966, 6.618, -12.707], [-3.1, 2.907, -12.712], [2.513, 3.922, -12.71], [-1.583, 2.667, -10.293], [-1.516, 8.051, -10.291], [1.552, 2.729, -10.292], [3.085, 5.339, -10.233], [-0.02, 5.418, -10.232], [-4.611, 2.689, -10.231], [-3.103, 5.38, -10.049], [-1.552, 0.865, -9.733], [-0.026, 3.602, -9.73], [-6.183, 3.601, -9.733], [1.555, 6.276, -9.684], [3.102, 3.573, -9.595], [-1.558, 6.286, -9.594], [-3.09, 3.587, -9.596], [-1.546, 0.888, -7.757], [-0.01, 3.585, -7.757], [-6.207, 3.596, -7.758], [1.554, 6.276, -7.736], [-1.546, 6.284, -7.684], [3.097, 3.588, -7.685], [-3.101, 3.577, -7.685], [0.009, 0.016, -7.19], [-1.542, 2.674, -7.19], [1.536, 2.688, -7.19], [3.112, 5.391, -7.185], [0.01, 5.369, -7.184], [-4.67, 2.687, -7.185], [-3.105, 5.379, -7.162], [-4.665, 2.688, -5.256], [-3.105, 5.379, -5.242], [-1.546, 2.683, -5.259], [0.006, 5.374, -5.256], [0.004, 0.008, -5.259], [1.546, 2.688, -5.259], [3.109, 5.386, -5.256], [-6.211, 3.588, -4.693], [3.101, 3.588, -4.701], [-3.105, 3.58, -4.701], [-1.548, 6.279, -4.701], [-1.55, 0.894, -4.693], [-0.002, 3.584, -4.693], [1.554, 6.276, -4.695], [-6.212, 3.586, -2.781], [3.106, 3.586, -2.781], [-3.106, 3.586, -2.781], [-1.553, 6.276, -2.781], [-1.553, 0.897, -2.781], [0.0, 3.586, -2.781], [1.553, 6.276, -2.781], [-4.659, 2.69, -2.193], [-3.106, 5.38, -2.193], [-1.553, 2.69, -2.193], [0.0, 5.38, -2.193], [0.0, 0.0, -2.193], [1.553, 2.69, -2.193], [3.106, 5.38, -2.193], [-4.659, 2.69, -0.294], [-3.106, 5.38, -0.294], [-1.553, 2.69, -0.294], [0.0, 5.38, -0.294], [0.0, 0.0, -0.294], [1.553, 2.69, -0.294], [3.106, 5.38, -0.294], [-6.212, 3.586, 0.294], [3.106, 3.586, 0.294], [-3.106, 3.586, 0.294], [-1.553, 6.276, 0.294], [-1.553, 0.897, 0.294], [0.0, 3.586, 0.294], [1.553, 6.276, 0.294], [-6.212, 3.586, 2.193], [3.106, 3.586, 2.193], [-3.106, 3.586, 2.193], [-1.553, 6.276, 2.193], [-1.553, 0.897, 2.193], [0.0, 3.586, 2.193], [1.553, 6.276, 2.193], [-4.659, 2.69, 2.781], [-3.106, 5.38, 2.781], [-1.553, 2.69, 2.781], [0.0, 5.38, 2.781], [0.0, 0.0, 2.781], [1.553, 2.69, 2.781], [3.106, 5.38, 2.781], [-4.655, 2.692, 4.67], [-3.106, 5.379, 4.668], [-1.555, 2.688, 4.664], [-0.002, 5.384, 4.674], [0.004, 0.003, 4.669], [1.549, 2.682, 4.669], [3.114, 5.381, 4.669], [-6.209, 3.578, 5.303], [3.1, 3.582, 5.269], [-3.102, 3.586, 5.293], [-1.564, 6.285, 5.286], [-1.542, 0.902, 5.297], [-0.007, 3.582, 5.271], [1.561, 6.279, 5.27], [3.086, 3.578, 7.137], [1.575, 6.279, 7.141], [-0.019, 3.588, 7.14], [-1.575, 6.301, 7.167], [-3.105, 3.587, 7.174], [-1.518, 0.9, 7.181], [-6.21, 3.564, 7.194], [-0.003, 5.392, 7.697], [3.136, 5.367, 7.747], [1.524, 2.688, 7.764], [-3.136, 5.384, 7.785], [-4.633, 2.676, 7.813], [-1.556, 2.699, 7.838], [-7.755, 2.69, 7.867], [-0.009, 5.445, 9.528], [3.177, 5.381, 9.592], [1.472, 2.65, 9.615], [-3.189, 5.44, 9.646], [-4.609, 2.61, 9.697], [-1.546, 2.692, 9.72], [-1.504, 8.046, 9.815], [1.595, 6.169, 10.229], [-1.565, 6.201, 10.278], [-6.114, 3.591, 10.323], [2.978, 3.578, 10.336], [-1.547, 0.902, 10.369], [-0.015, 3.709, 10.35], [-3.101, 3.671, 10.46], [1.62, 4.577, 11.695], [-1.584, 4.678, 11.792], [-4.924, 4.201, 12.015], [-1.891, 0.998, 12.489], [-3.312, 6.272, 13.637], [-4.553, 1.684, 13.626], [0.105, 2.699, 13.673], [-7.162, 2.476, 14.447], [-2.648, 3.613, 14.988], [2.003, 4.499, 15.029], [-5.437, 2.045, 16.994], [-2.632, 1.082, 16.736], [-4.842, 4.82, 16.746], [-2.592, 6.791, 16.953], [-0.487, 4.89, 16.719], [0.086, 1.922, 16.874], [2.011, 4.482, 18.291], [-2.639, 3.587, 18.282], [-4.209, 1.618, 19.885], [-0.155, 3.204, 19.873], [-3.561, 5.928, 19.879], [-0.721, 6.156, 19.929], [-1.369, 0.632, 19.926], [-5.829, 3.962, 19.925], [-2.641, 3.583, 21.435], [2.015, 4.476, 21.436], [-5.472, 2.05, 22.989], [-2.622, 1.063, 22.988], [-4.833, 4.822, 22.988], [-2.552, 6.8, 22.992], [-0.472, 4.858, 22.988], [0.097, 1.894, 22.985], [2.017, 4.475, 24.551], [-2.645, 3.579, 24.545]]}, "structure_relaxed_in_r2scan": {"lattice_angstrom": [[6.212, 5.38, 0.0], [-7.765, 2.69, 0.0], [0.471, -1.795, 41.871]], "species": ["Sn", "Sn", "Sn", "Sc", "Sc", "Sc", "Sc", "Sc", "Sc", "Sc", "Sc", "Sn", "Sn", "Sn", "Al", "Al", "Al", "Al", "Al", "Al", "Al", "N", "N", "N", "N", "N", "N", "N", "Al", "Al", "Al", "Al", "Al", "Al", "Al", "N", "N", "N", "N", "N", "N", "N", "Al", "Al", "Al", "Al", "Al", "Al", "Al", "N", "N", "N", "N", "N", "N", "N", "Al", "Al", "Al", "Al", "Al", "Al", "Al", "N", "N", "N", "N", "N", "N", "N", "Al", "Al", "Al", "Al", "Al", "Al", "Al", "N", "N", "N", "N", "N", "N", "N", "Al", "Al", "Al", "Al", "Al", "Al", "Al", "N", "N", "N", "N", "N", "N", "N", "Al", "Al", "Al", "Al", "Al", "Al", "Al", "N", "N", "N", "N", "N", "N", "N", "Al", "Al", "Al", "Al", "Al", "Al", "Al", "N", "N", "N", "N", "N", "N", "N", "Al", "Al", "Al", "Al", "Al", "Al", "Al", "N", "N", "N", "N", "N", "N", "N", "Sc", "Sc", "Sc", "Sc", "Sn", "Sn", "Sn", "Sc", "Sc", "Sc", "Sc", "Sn", "Sn", "Sc", "Sn", "Sc", "Sc", "Sc", "Sn", "Sn", "Sn", "Sc", "Sc", "Sc", "Sc", "Sc", "Sc", "Sn", "Sn", "Sc", "Sn", "Sc", "Sc", "Sc"], "cartesian_positions_angstrom": [[-0.61, 4.994, -15.816], [3.751, 5.042, -15.819], [-4.681, 3.418, -15.808], [1.479, 3.079, -15.868], [-1.178, 7.941, -15.882], [-1.843, 2.435, -15.858], [-3.102, 5.388, -14.239], [1.558, 6.278, -14.225], [-6.014, 3.849, -12.97], [-0.321, 3.635, -12.974], [-1.428, 0.6, -12.973], [-0.951, 6.58, -12.72], [-3.14, 2.927, -12.732], [2.545, 3.958, -12.726], [-1.55, 2.645, -10.351], [-1.513, 8.094, -10.347], [1.514, 2.709, -10.349], [3.066, 5.323, -10.26], [-0.03, 5.438, -10.263], [-4.592, 2.688, -10.265], [-3.106, 5.379, -10.163], [-1.572, 0.85, -9.723], [-0.028, 3.624, -9.719], [-6.164, 3.591, -9.717], [1.552, 6.278, -9.676], [3.091, 3.549, -9.619], [-1.577, 6.308, -9.619], [-3.065, 3.592, -9.62], [-1.554, 0.884, -7.791], [-0.01, 3.593, -7.79], [-6.2, 3.591, -7.788], [1.553, 6.277, -7.762], [-1.556, 6.287, -7.733], [3.099, 3.577, -7.733], [-3.095, 3.584, -7.734], [0.007, 0.016, -7.18], [-1.543, 2.674, -7.18], [1.535, 2.688, -7.179], [3.106, 5.38, -7.172], [0.001, 5.379, -7.172], [-4.659, 2.689, -7.171], [-3.106, 5.379, -7.148], [-4.662, 2.689, -5.268], [-3.106, 5.379, -5.256], [-1.548, 2.684, -5.274], [0.002, 5.377, -5.269], [0.002, 0.007, -5.274], [1.545, 2.688, -5.274], [3.107, 5.383, -5.269], [-6.211, 3.588, -4.681], [3.101, 3.586, -4.685], [-3.103, 3.582, -4.685], [-1.55, 6.28, -4.685], [-1.552, 0.895, -4.681], [-0.002, 3.586, -4.682], [1.553, 6.276, -4.682], [-6.212, 3.586, -2.781], [3.106, 3.586, -2.781], [-3.106, 3.586, -2.781], [-1.553, 6.276, -2.781], [-1.553, 0.897, -2.781], [0.0, 3.586, -2.781], [1.553, 6.276, -2.781], [-4.659, 2.69, -2.193], [-3.106, 5.38, -2.193], [-1.553, 2.69, -2.193], [0.0, 5.38, -2.193], [0.0, 0.0, -2.193], [1.553, 2.69, -2.193], [3.106, 5.38, -2.193], [-4.659, 2.69, -0.294], [-3.106, 5.38, -0.294], [-1.553, 2.69, -0.294], [0.0, 5.38, -0.294], [0.0, 0.0, -0.294], [1.553, 2.69, -0.294], [3.106, 5.38, -0.294], [-6.212, 3.586, 0.294], [3.106, 3.586, 0.294], [-3.106, 3.586, 0.294], [-1.553, 6.276, 0.294], [-1.553, 0.897, 0.294], [0.0, 3.586, 0.294], [1.553, 6.276, 0.294], [-6.212, 3.586, 2.193], [3.106, 3.586, 2.193], [-3.106, 3.586, 2.193], [-1.553, 6.276, 2.193], [-1.553, 0.897, 2.193], [0.0, 3.586, 2.193], [1.553, 6.276, 2.193], [-4.659, 2.69, 2.781], [-3.106, 5.38, 2.781], [-1.553, 2.69, 2.781], [0.0, 5.38, 2.781], [0.0, 0.0, 2.781], [1.553, 2.69, 2.781], [3.106, 5.38, 2.781], [-4.658, 2.691, 4.684], [-3.109, 5.379, 4.682], [-1.557, 2.688, 4.677], [-0.005, 5.385, 4.691], [0.003, 0.001, 4.682], [1.546, 2.68, 4.683], [3.113, 5.38, 4.684], [-6.21, 3.578, 5.29], [3.097, 3.582, 5.26], [-3.104, 3.586, 5.28], [-1.567, 6.284, 5.275], [-1.542, 0.901, 5.281], [-0.009, 3.582, 5.258], [1.561, 6.279, 5.262], [3.086, 3.576, 7.152], [1.572, 6.282, 7.161], [-0.021, 3.585, 7.151], [-1.58, 6.298, 7.185], [-3.109, 3.585, 7.186], [-1.518, 0.897, 7.19], [-6.211, 3.563, 7.211], [-0.006, 5.389, 7.667], [3.134, 5.369, 7.716], [1.522, 2.687, 7.736], [-3.138, 5.38, 7.763], [-4.637, 2.68, 7.792], [-1.56, 2.694, 7.802], [-7.757, 2.689, 7.84], [-0.013, 5.434, 9.525], [3.166, 5.38, 9.59], [1.476, 2.665, 9.62], [-3.195, 5.429, 9.66], [-4.615, 2.622, 9.718], [-1.55, 2.689, 9.716], [-1.508, 8.04, 9.842], [1.581, 6.176, 10.169], [-1.567, 6.192, 10.237], [-6.127, 3.601, 10.296], [2.983, 3.591, 10.271], [-1.551, 0.899, 10.332], [-0.018, 3.701, 10.27], [-3.099, 3.653, 10.399], [1.627, 4.605, 11.732], [-1.606, 4.657, 11.817], [-5.032, 4.206, 12.091], [-1.865, 0.985, 12.472], [-3.32, 6.254, 13.6], [-4.541, 1.698, 13.6], [0.119, 2.709, 13.625], [-7.177, 2.441, 14.408], [-2.623, 3.611, 14.994], [2.02, 4.507, 15.038], [-5.461, 2.066, 16.98], [-2.631, 1.094, 16.724], [-4.81, 4.835, 16.722], [-2.557, 6.819, 16.943], [-0.472, 4.886, 16.674], [0.112, 1.907, 16.852], [2.015, 4.49, 18.267], [-2.618, 3.599, 18.258], [-4.196, 1.626, 19.848], [-0.143, 3.211, 19.841], [-3.553, 5.933, 19.842], [-0.711, 6.166, 19.921], [-1.35, 0.638, 19.907], [-5.827, 3.964, 19.908], [-2.636, 3.59, 21.405], [2.034, 4.484, 21.405], [-5.463, 2.055, 22.961], [-2.606, 1.07, 22.96], [-4.824, 4.828, 22.963], [-2.538, 6.803, 22.963], [-0.462, 4.87, 22.955], [0.108, 1.906, 22.951], [2.03, 4.487, 24.52], [-2.632, 3.584, 24.52]]}}], "run_times": ["structure search with the learned potential PET-MAD (174 atoms): 720 s on 16 vCPUs (AMD EPYC).", "r²SCAN relaxation in our DFT code (174 atoms): 265 s on 16 vCPUs (Intel Xeon).", "r²SCAN single point in our DFT code (174 atoms): 929 s on 16 vCPUs (AMD EPYC)."]}